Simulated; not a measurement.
{"formula": "Nd2Mn3Cu9P7", "space_group": "P-6", "property": "relaxed structure and formation energy", "method": {"name": "r²SCAN", "program": "our DFT code", "known_error": "On magnetic metals in our tests, it missed measured formation enthalpies by 0.08 eV per atom and volumes by 2% on average. Its competing phases and elements may have used any of our builds. Put on one zero, their energies agreed within 0.13 meV per atom in nine of ten, but about one magnetic run in fifty ended in another state."}, "notes": ["A learned potential took the relaxation's first steps, and DFT finished it. No distortion of lower symmetry was looked for, except any that an order of spins or orbitals brings, so the crystal may be unstable against one.", "The hull is built from a list of measured and predicted phases of these elements, in the same method. Most of those were relaxed by a learned potential and then loosely by DFT, which in a few left the potential's cell as it was.", "The states at the Fermi level are averaged over about 0.1 eV.", "A label such as Nd1 counts that element's sites, in the structure's order.", "Our list of phases has no other structure of this formula, so none was compared.", "Nd is calculated as trivalent, with its 4f electrons held in the core, so their moment and levels are left out. Its PAW file is pslibrary's, regenerated with an added f projector that was set by agreement with VASP.", "Holding 4f in the core leaves false steps in formation energy from one lanthanide to the next. The energy above the hull mostly cancels these steps. A frozen 4f shell overstates the lanthanides' contraction.", "r²SCAN can give a metal moments that are too large, or that the real one lacks, and can choose the wrong order."], "caution": "Some of these results are doubtful; see the notes after them.", "values": {"formation_energy_eV_per_atom": -0.572, "energy_above_hull_meV_per_atom": 0, "band_gap_eV": 0.0, "states_at_fermi_level_per_eV_per_atom": 0.09, "unenhanced_sommerfeld_coefficient_mJ_per_K2_per_mol_of_atoms": 0.21, "density_g_per_cm3": 6.77, "volume_Å3_per_atom": 14.51, "magnetic_order_without_4f_moments": "ferrimagnetic", "kind_of_order_is_decided_in_this_method": false, "net_moment_without_4f_moments_μB_per_formula_unit": 4.8, "dimensions_of_bonding": 3, "is_polar": false, "nearest_neighbours_Å": {"Cu–P": 2.33, "Mn–P": 2.47, "Nd–P": 2.96}, "neighbours": {"Nd1": "6 P at 2.96 Å, 9 Cu (6 at 3.18 and 3 at 3.25 Å), 3 Mn at 3.72 Å and 2 Nd at 3.84 Å [NdP₆ trigonal prism]", "Nd2": "6 P at 2.98 Å, 12 Cu (9 at 3.21 and 3 at 3.32 Å) and 2 Nd at 3.84 Å [NdP₆ trigonal prism]", "Mn": "5 P (1 at 2.47, 2 at 2.64 and 2 at 2.71 Å), 7 Cu at 2.75 to 2.93 Å and 2 Mn at 3.15 Å", "Cu1": "4 P (2 at 2.39, 1 at 2.41 and 1 at 2.47 Å), 4 Cu (2 at 2.68 and 2 at 2.79 Å), 1 Mn at 2.75 Å and 3 Nd (2 at 3.21 and 1 at 3.25 Å) [CuP₄ tetrahedron]", "Cu2": "4 P (1 at 2.40 and 3 at 2.42 Å), 3 Cu (1 at 2.59 and 2 at 2.79 Å), 2 Mn at 2.93 Å and 3 Nd (2 at 3.18 and 1 at 3.32 Å) [CuP₄ tetrahedron, angles 105 to 113°]", "Cu3": "4 P (1 at 2.33, 1 at 2.36 and 2 at 2.44 Å), 3 Cu (1 at 2.59 and 2 at 2.68 Å), 4 Mn (2 at 2.85 and 2 at 2.88 Å) and 1 Nd at 3.21 Å [CuP₄ tetrahedron, angles 98 to 114°]", "P1": "3 Cu at 2.33 Å and 6 Mn at 2.64 Å [PCu₃Mn₆ tricapped trigonal prism]", "P2": "6 Cu at 2.41 to 2.47 Å, 1 Mn at 2.47 Å and 2 Nd at 2.98 Å", "P3": "5 Cu at 2.36 to 2.42 Å, 2 Mn at 2.71 Å and 2 Nd at 2.96 Å"}, "lowest_mixture_of_other_formulas": [{"formula": "NdCu4P2", "space_group": "Pnnm", "share_of_atoms": 0.667, "formation_energy_eV_per_atom": -0.6, "structure_is_from": "the Materials Project"}, {"formula": "MnP", "space_group": "Pnma", "share_of_atoms": 0.238, "formation_energy_eV_per_atom": -0.558, "structure_is_from": "the Materials Project"}, {"formula": "MnCu2P", "space_group": "I4_1/amd", "share_of_atoms": 0.095, "formation_energy_eV_per_atom": -0.297, "structure_is_from": "our own calculations"}], "energy_above_that_mixture_meV_per_atom": -11}, "measured": ["Measured at 173 K: a = 9.642 Å and c = 3.840 Å (Stoyko et al., Inorganic Chemistry, 2013; COD 4333628). The relaxed volume is 1.4% smaller. In the measured cell, the relaxed fractional coordinates put every atom within 0.05 Å of its measured place.", "Measured: volume 14.72 Å³/atom (173 K, diffraction)."], "structure": {"cell": {"a": 9.569, "c": 3.844}, "sites": [["Nd", "1a", 0, 0, 0], ["Nd", "1d", "1/3", "2/3", 0.5], ["Mn", "3j", 0.4481, 0.2095, 0], ["Cu", "3j", 0.0934, 0.7171, 0], ["Cu", "3k", 0.0405, 0.2833, 0.5], ["Cu", "3k", 0.5049, 0.4522, 0.5], ["P", "1f", "2/3", "1/3", 0.5], ["P", "3j", 0.0776, 0.4519, 0], ["P", "3k", 0.2509, 0.2138, 0.5]], "relaxed_in": "r²SCAN", "before_relaxation": {"source": "a measured one from the Crystallography Open Database", "space_group": "P-6", "cell": {"a": 9.642, "c": 3.84}, "sites": [["Nd", "1a", 0, 0, 0], ["Nd", "1d", "1/3", "2/3", 0.5], ["Mn", "3j", 0.4448, 0.2074, 0], ["Cu", "3j", 0.095, 0.7194, 0], ["Cu", "3k", 0.0433, 0.2843, 0.5], ["Cu", "3k", 0.5032, 0.4511, 0.5], ["P", "1f", "2/3", "1/3", 0.5], ["P", "3j", 0.0821, 0.4569, 0], ["P", "3k", 0.2484, 0.209, 0.5]]}}, "notes_on_the_results": {"notes": ["Through its 6 P, Nd1 shares faces with 2 Nd, edges with 3 Mn and 9 Cu, and corners with 6 Mn and 12 Cu. Through its 6 P, Nd2 shares faces with 2 Nd, edges with 12 Cu, and corners with 6 Mn and 12 Cu. Through its 5 P, Mn shares edges with 1 Nd, 4 Mn and 7 Cu, and corners with 4 Nd, 4 Mn (Mn–P–Mn 140°) and 8 Cu. Through its 4 P, Cu1 shares edges with 3 Nd, 1 Mn and 4 Cu, and corners with 2 Nd, 4 Mn and 10 Cu (Cu–P–Cu 107 to 132°). Through its 4 P, Cu2 shares edges with 3 Nd, 2 Mn and 3 Cu, and corners with 2 Nd, 2 Mn and 12 Cu (Cu–P–Cu 105 to 145°). Through its 4 P, Cu3 shares edges with 1 Nd, 4 Mn and 3 Cu, and corners with 4 Nd, 2 Mn and 10 Cu (Cu–P–Cu 104 to 145°).", "The formation energy is relative to double hcp Nd, antiferromagnetic δ-Mn (lower in r²SCAN than its usual form), fcc Cu and black P (measured enthalpies usually start from red P or else from white P, which lies higher).", "The magnetic order is undecided, since the lowest states are too close to rank with confidence.", "A non-collinear magnetic order, of which none was calculated, is likely to be lower.", "In its magnetic order, a distortion shifts atoms by up to 0.03 Å, which is averaged out in the structure that is given."]}, "run_times": {"relaxation_and_ground_state": ["The learned potential PET-OMat, first guess at the structure, which DFT may not use (21 atoms): 14 s on 4 vCPUs (AMD EPYC).", "Our DFT code, r²SCAN single point (21 atoms, 54 k-points, spin-polarised): 52 s on 4 vCPUs (AMD EPYC).", "Our DFT code, r²SCAN single point, 12 runs (spin-polarised): from 16 s (21 atoms, 160 k-points, light settings) to 2.7 min (42 atoms, 234 k-points) on 16 vCPUs (AMD EPYC), summing to 14 min.", "Our DFT code, r²SCAN relaxation, 3 runs (spin-polarised): from 53 s (21 atoms, 160 k-points, 6 steps) to 1.8 min (21 atoms, 160 k-points, 5 steps) on 16 vCPUs (AMD EPYC), summing to 4.4 min.", "Our DFT code, r²SCAN single point with band energies (21 atoms, 468 k-points, bands at 228 k-points, spin-polarised): 3.1 min on 16 vCPUs (AMD EPYC).", "Together these used 5.7 vCPU-hours."]}}